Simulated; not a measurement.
{"formula": "TiTa6Nb5", "space_group": "Immm", "property": "optical response and colour of a metal", "method": {"name": "r²SCAN", "program": "dft", "known_error": "In our tests on 21 metals, its reflectance near 633 nm missed the measured one by 4 percentage points in the median, but by 19 to 28 in copper, TiN and AuAl₂, and in an earlier test by 38 in VN."}, "notes": ["The spectrum is that of independent particles, without local fields or spin–orbit coupling. The free electrons' damping isn't calculated, but taken as 0.1 eV. The transitions between bands are smeared by 0.1 eV, and their lifetimes, which would smooth peaks and dips, are left out.", "A reflectance is a flat surface's at normal incidence, and the colour is that of its mirror reflection in daylight. They and ε are means over polarisations. The film is free-standing and has that mean ε, and the sunlight is AM1.5G. The sphere is far smaller than the wavelength, and a value for a range is a mean over photon energy. The dip is the lowest clear local minimum from 390 to 750 nm, and its place is only rough.", "The lowest plasmon is taken as the first energy at which ε₁ rises through zero with an ε₂ under 2, or under 5 if that zero is sharp. The strongest peak of energy loss can lie far higher. Over 8 eV ε₁ often grazes zero, so the plasmon can be many eV wide, and another zero could have counted. Its energy hasn't been tested against measurement."], "values": {"unscreened_plasma_energy_of_free_electrons_eV": 5.46, "least_unscreened_plasma_energy_over_polarisations_eV": 5.16, "polarisation_of_plasmon_and_onset": "along c", "lowest_plasmon_eV": 13.82, "interband_onset_eV": null, "reflectance_percent": {"450 nm": 48, "550 nm": 44, "633 nm": 53, "650 nm": 57}, "permittivity_at_633_nm": {"ε1": -4.1, "ε2": 10}, "dip_in_reflectance": {"wavelength_nm": 540, "reflectance_percent": 44}, "interband_ε2": {"0.5 eV": 125, "0.75 eV": 33, "1 eV": 17, "1.25 eV": 14, "1.5 eV": 11, "2 eV": 10, "3 eV": 17, "5 eV": 20}, "plasmonic_quality_−ε1/ε2_at_633_nm": 0.4, "colour_CIELAB": {"L*": 73, "a*": 6, "b*": -2, "C*": 6}, "sunlight_absorbed_by_an_opaque_piece_percent": 31, "daylight_through_a_10_nm_film_percent": 34, "width_of_hyperbolic_range_eV": 0.0, "absorption_of_a_small_sphere_in_water_um2_per_um3": {"400 to 700 nm": 17, "700 to 1350 nm": 3.6}, "mean_interband_ε2_from_800_to_2500_nm": 29}, "structure": {"cell": {"a": 4.668, "b": 9.336, "c": 9.885}, "sites": [["Ti", "2a", 0, 0, 0], ["Ta", "4h", 0, 0.2568, 0.5], ["Ta", "8l", 0, 0.2512, 0.1662], ["Nb", "2d", 0.5, 0, 0.5], ["Nb", "4i", 0, 0, 0.3311], ["Nb", "4j", 0.5, 0, 0.1687]], "relaxed_in": "r²SCAN", "starting_structure": "a calculated one from the Alexandria database"}, "ground_state": {"method": "r²SCAN", "program": "dft", "energy_above_hull_meV_per_atom": 21, "magnetic_order": "none"}, "notes_on_the_results": {"notes": ["The free electrons' plasma energy is 5.46 eV (5.5 along a, 5.2 along b and 5.8 along c). The plasmon is given for light polarised along c, where the crystal conducts best. That polarisation's ε₁ first rises through zero at 2.16 eV, but with an ε₂ of 12 that is too damped to count as a plasmon. The lowest zero that is sharp, or has little loss, is the plasmon at 13.82 eV.", "Up to 8 eV, the mean ε₂ of the transitions between bands has local peaks of 17 at 3.1 eV and 21 at 5.1 eV. For light polarised along c, the ε₂ of the transitions between bands is already over 1 at 0.3 eV, the lowest energy that is looked at, so no onset is given. A clear window, in which it stays under 1 just above the plasmon, is looked for only where the plasmon lies under 5 eV.", "Between 0.5 and 5 eV, a small sphere of it in water absorbs with its most prominent peak at 1.98 eV, where its cross-section for each volume is 20 μm² per μm³ and ε is −3.7 + 9.9i for the polarisation that absorbs most. By 5 eV that cross-section has risen further, to 26. The sphere's plasmon needs ε₁ near −3.5 and a small ε₂.", "From 3.26 eV to 3.83 eV, ε₁ is negative for one polarisation and positive for another, and that is the widest of several such stretches. But to count as hyperbolic it has to be larger in size than ε₂ in both, and no such range is 0.05 eV wide. Within that stretch it comes nearest at 3.71 eV, where ε is −0.52 + 14i along a, 0.56 + 14i along b and 0.51 + 14i along c."]}, "run_times": {"this_property": ["r²SCAN single point with independent-particle optics (12 atoms, 320 k-points, 80-point k-mesh for the optics, 204 bands, k·p interpolation between the k-points): 2.2 min on 4 vCPUs (AMD EPYC)."]}}